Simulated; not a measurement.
{"formula": "V2O3F", "space_group": "C2", "property": "magnetic ordering temperature, exchange couplings and magnons", "method": {"name": "r²SCAN+U (U = 1 eV on V) fit to collinear orders' energies, with a classical Monte Carlo", "program": "The DFT code and UppASD 6.0.2", "known_error": "On oxides and fluorides with a U it was mostly too low, and came within a quarter of the measured ordering temperature for 7 of 9 in our first test but only 1 of 11 in a second, where it gave 0.1 to 2 times the measured one, and it was far too high for a ferromagnetic iodide."}, "notes": ["These values belong to the calculated collinear order, which may well not be the real one, and another order would have others.", "The Curie–Weiss temperature is much rougher than an ordering temperature, and can have the wrong sign where couplings compete.", "A coupling's neighbours are the number of such pairs that an atom of its first site has, on average.", "With a U the couplings and magnons may still be too strong. Classical spins order too low, which can hide that in the temperature.", "An element's sites are numbered as they come in the structure.", "The remaining notes are on the crystal's structure and ground state.", "In our tests on oxides, the gap in r²SCAN with a U missed measured ones by 0.5 eV on average, and was about as often too wide as too narrow.", "r²SCAN+U can choose the wrong magnetic order, or give one to a crystal that really has none."], "caution": "Some of these results are doubtful; see the notes after them.", "structure": {"cell": {"a": 8.655, "b": 6.742, "c": 6.953, "beta": 111.36}, "sites": [["V", "2a", 0, 0, 0], ["V", "2b", 0, 0.9524, 0.5], ["V", "4c", 0.1664, 0.4084, 0.6672], ["V", "4c", 0.1668, 0.4555, 0.1667], ["O", "2a", 0, 0.2595, 0], ["O", "4c", 0.0648, 0.4544, 0.371], ["O", "4c", 0.1017, 0.949, 0.295], ["O", "4c", 0.1642, 0.1484, 0.6661], ["O", "4c", 0.2309, 0.9543, 0.0376], ["F", "2a", 0, 0.6561, 0], ["F", "4c", 0.1685, 0.7511, 0.6662]], "relaxed_in": "r²SCAN+U (U = 1 eV on V)", "starting_structure": "a calculated one from the Materials Project"}, "values": {"curie_temperature_K": null, "mean_field_temperature_K": 267, "curie_weiss_temperature_K": 112, "model_keeps_the_order": null, "magnon_bandwidth_meV": null, "mean_spins_with_what_they_induce_μB": {"V1": 1.0, "V2": 2.0, "V3": 1.0, "V4": 2.0}, "chief_couplings": [{"pair": "V2–V4", "distance_Å": 2.97, "neighbours": 2, "J_meV": -17.5}, {"pair": "V3–V3", "distance_Å": 2.97, "neighbours": 1, "J_meV": 13.5}, {"pair": "V4–V4", "distance_Å": 2.97, "neighbours": 1, "J_meV": -17.2}, {"pair": "V1–V3", "distance_Å": 3.03, "neighbours": 2, "J_meV": 15.7}, {"pair": "V3–V4", "distance_Å": 3.4, "neighbours": 1, "J_meV": 12.9}, {"pair": "V3–V4", "distance_Å": 3.49, "neighbours": 1, "J_meV": 11.9}, {"pair": "V3–V4", "distance_Å": 3.49, "neighbours": 1, "J_meV": 9.8}, {"pair": "V3–V4", "distance_Å": 3.49, "neighbours": 1, "J_meV": 7.4}, {"pair": "V1–V4", "distance_Å": 3.41, "neighbours": 2, "J_meV": 10.1}, {"pair": "V1–V4", "distance_Å": 3.49, "neighbours": 2, "J_meV": 9.0}, {"pair": "V2–V3", "distance_Å": 3.41, "neighbours": 2, "J_meV": 17.4}, {"pair": "V2–V3", "distance_Å": 3.5, "neighbours": 2, "J_meV": 9.4}, {"pair": "V1–V2", "distance_Å": 3.49, "neighbours": 2, "J_meV": 7.2}]}, "measured": ["Measured on V2O3F (rutile, P42/mnm): Curie-Weiss temperature -70 K."], "ground_state": {"method": "r²SCAN+U", "program": "dft", "energy_above_hull_meV_per_atom": 2, "magnetic_order": "ferromagnetic"}, "notes_on_the_results": {"notes": ["The couplings are from the energies of collinear orders, with the relaxed crystal held. 24 runs were made, in cells of up to 36 atoms, of which 3 are left out, for moments that changed their sizes or directions. The k-meshes have 60 to 147 points.", "They are fitted to E = −Σ J e·e over pairs of unit vectors, so a positive J favours parallel spins. There are 16 couplings, out to 4.0 Å, which take in those of longer bonds. Of the couplings, 3 are too small to tell from none, and taken as none. The fit misses the energies by 0.61 meV per spin, where those energies span 64 meV per spin.", "All of one atom's couplings add up to: V1 +83.8, V2 +33.1, V3 +98.0, V4 +26.4 meV.", "Cooled in UppASD, the model ends in a spiral or canted state, 0.16 meV per spin below this order. That gain is 0.5% of the cooled state's energy. In that state the V2–V4 pairs at 2.97 Å that are parallel in this order have a mean cosine of +0.62, and the V4–V4 pairs at 2.97 Å that are parallel in this order have a mean cosine of +0.63. The gain is under twice what the fit misses its own energies by, so it doesn't show which state is really lower.", "In a classical Monte Carlo (UppASD) the cooled state orders at 166 K, against 267 K in mean field. Since that state isn't the collinear order that was calculated, only the mean-field figure, which is nearly the same for both, is given as a value.", "With the same couplings, quantum spins that all had one S would have mean-field and Curie–Weiss temperatures (S + 1)/S times as large as these classical ones. But the model's moments differ in size, and if the real spins do too, no such factor holds."]}, "run_times": {"this_property": ["r²SCAN+U single point, 24 runs (spin-polarised): from 18 s (18 atoms, 147 k-points) to 2.5 min (36 atoms, 60 k-points) on 16 vCPUs, summing to 26 min.", "UppASD, classical Heisenberg Monte Carlo temperature scan with the model's ground state (6 spins and 24 couplings per cell, supercells of some thousands of spins): 23 s on 16 vCPUs (Intel Xeon).", "Together these used 7.2 vCPU-hours."]}}